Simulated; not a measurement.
{"formula": "YOF", "space_group": "P2_1/c", "property": "point defect", "of": {"defect": "O vacancy"}, "method": {"name": "r²SCAN supercell at one k-point, searched from several starting structures in PBEsol, corrected for its size, and set against HSE06's band edges", "program": "VASP 6.6.1, with our DFT code for the band edges and the permittivity, and pydefect 0.10.1 for the correction", "known_error": "Seven anion vacancies' levels were 0.6 eV from measured ones on average; formation energies were 0.5 eV off for Schottky and Frenkel pairs, nearly all in halides, and a like calculation of neutral oxygen vacancies was 0.8 eV off."}, "notes": ["Charges from +2 to −4 were calculated, in a supercell of 72 atoms whose images lie 10.2 Å apart. There, at one mean-value k-point, away from Γ, VASP relaxed 16 defect structures with PBEsol, and then, with r²SCAN, the best at each charge that the defect held. A relaxation stops, often at its first step in the second functional, once it is predicted to gain under 4 meV more in the first or 8 meV in the second, and that gain is counted. One that runs out of steps may have up to 50 meV left. The size correction (after Kumagai and Oba) uses a static permittivity of 7.5 to 11.3 by axis.", "The remaining notes are on the crystal's structure and ground state.", "The gap in r²SCAN is typically 20 to 30% too narrow, by our tests."], "caution": "Some of these results are doubtful; see the notes after them.", "structure": {"cell": {"a": 5.607, "b": 5.502, "c": 5.596, "beta": 99.7}, "sites": [["Y", "4e", 0.1953, 0.0245, 0.2863], ["O", "4e", 0.036, 0.7478, 0.51], ["F", "4e", 0.4468, 0.1868, 0.6422]], "relaxed_in": "r²SCAN", "starting_structure": "a calculated one from the Alexandria database"}, "values": {"host_band_gap_eV": 6.66, "stable_charges": [2, 1, 0, -1, -2], "further_charges_may_be_stable": true, "transition_levels": [{"charges": "+2/+1", "above_valence_band_eV": 3.32, "below_conduction_band_eV": 3.33}, {"charges": "+1/0", "above_valence_band_eV": 4.41, "below_conduction_band_eV": 2.25}, {"charges": "0/-1", "above_valence_band_eV": 6.09, "below_conduction_band_eV": 0.57}, {"charges": "-1/-2", "above_valence_band_eV": 6.29, "below_conduction_band_eV": 0.36}], "formation_energy_with_fermi_level_at_valence_band_top_eV": {"+2": -7.08, "+1": -3.76, "0": 0.65, "-1": 6.74, "-2": 13.04}, "formation_energy_with_fermi_level_in_mid_gap_eV": -0.43, "growth_for_these_energies": {"favours_the_defect": "most", "chemical_potentials_from_elements_at_0_K_eV": {"O": -6.57}, "in_equilibrium_with": ["elemental Y", "solid Y₃O₂F₅ (structure by analogy)"]}, "opposite_growth": {"chemical_potentials_from_elements_at_0_K_eV": {"O": -1.1}, "in_equilibrium_with": ["O₂ gas at 1000 K and 1 bar"], "adds_to_formation_energy_eV": 5.47}, "unpaired_electrons": {"+2": 0, "+1": 1, "0": 0, "-1": 1, "-2": 0}, "capture_of_a_carrier": {"charge_before": 2, "captures": "electron", "zero_phonon_line_eV": 3.33, "relaxation_energy_eV": 1.37, "mean_phonon_energy_meV": 46, "huang_rhys_factor": 29.6, "classical_barrier_to_nonradiative_capture_eV": 0.7, "emission_peak_if_radiative_eV": 1.96, "emission_width_at_300_K_eV": 0.7}}, "ground_state": {"method": "r²SCAN", "program": "our DFT code", "energy_above_hull_meV_per_atom": 6, "magnetic_order": "none"}, "notes_on_the_results": {"notes": ["Aligned by the mean electrostatic potential, HSE06's valence-band top lies 0.74 eV below r²SCAN's, and its conduction-band bottom 0.32 eV above r²SCAN's, whose gap is 5.60 eV with the supercell's settings. Unless it is said below, a deep level stays put while those edges move, so its depth changes by that edge's shift.", "At a charge of +2, its 4 nearest Y (at first 2.23 to 2.28 Å away) move about 0.25 Å outwards. At a charge of +1, with one unpaired electron and 79% of the atoms' spin on four Y, its 4 nearest Y (at first 2.23 to 2.28 Å away) move about 0.1 Å outwards. At a charge of 0, its 4 nearest Y (at first 2.23 to 2.28 Å away) move by under 0.05 Å on average. At a charge of −1, with one unpaired electron and 74% of the atoms' spin on three Y, its 4 nearest Y (at first 2.23 to 2.28 Å away) move about 0.05 Å inwards. At a charge of −2, its 4 nearest Y (at first 2.23 to 2.28 Å away) move about 0.05 Å inwards.", "At a charge of −4 it or the atoms near it can rearrange, but the best such structure that was found misses being stable by 0.32 eV where it comes nearest: its 4 nearest Y (at first 2.23 to 2.28 Å away) move by up to 0.2 Å inwards.", "At a charge of +2 the defect can capture an electron from the conduction-band bottom, which frees 3.33 eV. The atoms then move, by 2.8 amu^½ Å in mass-weighted distance, and give 1.37 eV to phonons, so the emission peaks at 1.96 eV. Of that relaxation, 0.44 eV is the correction for the cell's size, mostly for the ions' polarisation beyond it. The motion and its forces are only those within the cell. By the forces that set off that motion, the phonons' mean energy is 46 meV, and so the Huang–Rhys factor is 30. That makes the band 0.59 eV wide at half its height in the cold, and 0.70 eV at 300 K. The two states' parabolas cross 0.70 eV up, which is the classical barrier to capture without light. Any error in HSE06's gap passes into these energies. Stiff modes rule the phonons' mean energy, so the Huang–Rhys factor is a lower bound. The electron is taken from its band's edge, though by this method it first traps itself in this crystal, by 0.60 eV, which would lower the zero-phonon line by as much. In our tests in GaN, this method's emission peaks were 0.15 to 0.9 eV too low.", "At a charge of −3 the defect has more electrons than its kind usually holds. The extra electrons may be trapped on the host's atoms beside it, and no run shows whether they would be lower if trapped far away.", "A charge more negative than −2 would be unusual for this defect, and isn't counted. With the Fermi level at the valence-band top, F on O's site and a distant vacancy of F together cost 0.8 eV less, so there this vacancy may turn into such a pair. Whether a charge more negative than −2 is stable isn't known, since that turns on an energy that this method can't give.", "These numbers aren't settled, and are only for information. With the Fermi level at the valence-band top, the formation energy came out at 19.67 eV at a charge of −3 and 26.64 eV at −4. Counted from the valence-band top, the runs put the level (−2/−3) at 6.63 eV.", "F₂ and O₂ are taken as no richer than at 1000 K and 1 bar, and all else is at 0 K. With the Fermi level less than 3.76 eV above the valence-band top, or less than 0.14 eV below the conduction-band bottom, its energy is below zero, so it would form until it had pushed the Fermi level back.", "By this method, the last electron at a charge of −1 and −2 is bound hardly more deeply, if at all, than one that traps itself in the perfect crystal, which gains 0.60 eV with its self-interaction avoided. So it may belong or pass to the host, and those charges may not be stable. The charge −1 is stable by only 0.10 eV, which is within this method's error, so it may not be stable at all. HSE06 often makes so wide a gap too narrow, by a few tenths of an eV or, in the widest, by over 2 eV, so levels may lie further from one edge or both than is given, and one just inside the true gap may be missed. The edges' error also passes into the formation energies of charged states, and of those with a shallow or localised carrier.", "The remaining notes are on the crystal's structure and ground state.", "The crystal lies 6 meV per atom above another structure of this formula, a measured one (COD 2106385) in space group R-3m."]}, "run_times": {"this_property": ["Our DFT code, r²SCAN single point (12 atoms, 60 k-points): 8 s on 4 vCPUs (AMD EPYC).", "Our DFT code, HSE06 single point with band energies (12 atoms, 36 k-points, bands at 5 k-points): 42 s on 16 vCPUs (AMD EPYC).", "Our DFT code, r²SCAN single point with band energies (12 atoms, 126 k-points, bands at 4 k-points): 10 s on 4 vCPUs (AMD EPYC).", "Our DFT code, r²SCAN DFPT Γ-point phonons, permittivity and Born charges with their ground state (12 atoms, 60 k-points, further k-points of its own for the field's response): 19 s on 16 vCPUs (AMD EPYC).", "pydefect, finite-size charge corrections, 22 runs: 2 to 3 s each on 4 vCPUs (AMD EPYC), summing to 63 s.", "Its runs, timed or not, include those on the perfect crystal, and any on an element, but not those behind its hull of competing phases."]}}